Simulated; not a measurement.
{"formula": "CsAg4Mn3Cl12", "space_group": "R32", "property": "Bader charges", "method": {"name": "r²SCAN+U+rVV10 (U = 1.7 eV on Mn), with Bader's analysis of the density", "program": "our DFT code", "known_error": "In our tests on over 100 crystals, our DFT code's and VASP's mean charges of an element differed by 0.01 e in the median, and by about 0.3 e at most, in perchlorates, where our DFT code's match a calculation with all the electrons."}, "notes": ["A Bader charge is not an oxidation state: in a salt it's usually smaller, and in an alloy it also counts how the atoms share the space.", "Our own script averages the atoms' charges, and gives any maximum of the density on a bond between two like atoms of a non-metal or metalloid to those atoms.", "Electrons between the atoms, as in an electride, count as an atom's unless the density has a maximum there.", "The remaining notes are on the crystal's structure and ground state.", "r²SCAN+U+rVV10 can choose the wrong magnetic order, or give one to a crystal that really has none."], "caution": "The crystal's structure or ground state is in some doubt; see the notes after the results.", "values": {"mean_charges_e": {"Cs": 0.89, "Ag": 0.63, "Mn": 1.5, "Cl": -0.66}, "mean_basin_volumes_Å3": {"Cs": 41.2, "Ag": 23.9, "Mn": 10.7, "Cl": 29.3}}, "structure": {"cell": {"a": 14.553, "c": 8.617}, "sites": [["Cs", "3a", 0, 0, 0], ["Ag", "3b", 0, 0, 0.5], ["Ag", "9e", 0.4276, 0, 0.5], ["Mn", "9d", 0.5698, 0, 0], ["Cl", "9e", 0.6006, 0, 0.5], ["Cl", "9e", 0.8311, 0, 0.5], ["Cl", "18f", 0.0831, 0.249, 0.1634]], "relaxed_in": "r²SCAN+U+rVV10 (U = 1.7 eV on Mn)", "starting_structure": "a calculated one from the Alexandria database"}, "ground_state": {"method": "r²SCAN+U+rVV10", "program": "our DFT code", "energy_above_hull_meV_per_atom": 98, "magnetic_order": "ferromagnetic"}, "notes_on_the_results": {"notes": ["The remaining notes are on the crystal's structure and ground state.", "The crystal's relaxation moved far from the starting structure.", "The ground state's Fermi level lies about 0.1 eV below a gap of about 2.9 eV, with 1 hole between them for every 20 atoms. A functional without exact exchange, or a high symmetry, can spread out a carrier that the real crystal traps.", "The crystal comes out as a metal with its U, which suits insulators: a U favours moments, and an order of charges or orbitals that would open a gap can be missed."]}, "run_times": {"this_property": ["Our DFT code, r²SCAN+U+rVV10 single point with Bader charges (20 atoms, 6×6×6 k-mesh, spin-polarised): 2.5 min on 16 vCPUs (Intel Xeon)."]}}